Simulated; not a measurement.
{"formula": "LaY2Co9", "space_group": "R-3m", "property": "orbital make-up of the electronic states", "method": {"name": "r²SCAN, with Löwdin's projections of the states", "program": "our DFT code", "known_error": "In our tests on 61 crystals, our DFT code and VASP agreed within 0.05 eV on a centre and 1 point on a share nine times in ten, but another choice of orbitals often changes a share by 10 to 60% of itself, and typically moves a centre by 0.1 eV, or by 0.3 for an early metal's d and 0.7 for a metal's p."}, "notes": ["Our DFT code projects the states on free atoms' orbitals, made orthogonal by Löwdin's method, and our own script averages over energy, so counts and shares are approximate.", "A shell's centre is the mean energy of the middle 80% of its filled states, over all its element's atoms, and its marks are the means around their 10% and 90% points. Its count includes its share of the bonds, so a formally empty shell has one too.", "Energies are from the Fermi level, and states are counted down to −12 eV, or −17 for La 5d and Y 4d. A shell may have gaps between its marks, so its centre is a mean and needn't be a level. Weight in a distant band can pull a mark far out, and the centre too.", "Densities of states are of both spins, and are converged to about 5%, except beside narrow peaks and in dips. Those at the Fermi level are averaged over about 0.1 eV, so beside a steep edge they take in its tail.", "The rest of the states lies in shells that aren't named, such as most elements' outer s, or in no orbital, as between the atoms. Most metals' empty p shells aren't projected on, so their neighbours' counts and shares take in part of that weight.", "The d shells of La and Y are wide enough to take in part of the neighbours' states, so their weight in the filled states and at the Fermi level can be too high.", "The f shell of La is empty in the free atom, so its count is mixed in from other states, and its weight in the filled states and at the Fermi level depends much on the projection.", "The remaining notes are on the crystal's structure and ground state.", "r²SCAN puts the magnetic metals Cr, Fe and Co too low in energy beside many of their compounds, so one that has been made can seem unstable, most of all where that element is among its competing phases.", "r²SCAN can give a metal moments that are too large, or that the real one lacks, and can choose the wrong order."], "values": {"filled_shells": {"La 5d": {"electrons_per_atom": 2.6, "centre_eV": -2.86, "lower_mark_eV": -5.1, "upper_mark_eV": -0.7}, "La 4f": {"electrons_per_atom": 0.2, "centre_eV": -1.86, "lower_mark_eV": -3.8, "upper_mark_eV": -0.2}, "Y 4d": {"electrons_per_atom": 2.3, "centre_eV": -2.41, "lower_mark_eV": -4.7, "upper_mark_eV": -0.6}, "Co 3d": {"electrons_per_atom": 7.8, "centre_eV": -2.49, "lower_mark_eV": -4.2, "upper_mark_eV": -0.9}}, "states_at_the_fermi_level_per_eV_per_atom": 0.86, "mean_states_per_eV_per_atom_in_ranges_from_the_fermi_level": {"−1.5 to 0 eV": 1.06, "−0.3 to 0 eV": 0.99, "0 to 0.3 eV": 0.82, "0 to 1.5 eV": 1.04}, "shares_at_the_fermi_level_percent": {"Co 3d": 74, "Y 4d": 8, "La 5d": 4, "La 4f": 1, "the rest": 13}, "states_at_the_fermi_level_per_eV_per_atom_of_its_element": {"La 5d": 0.41, "La 4f": 0.13, "Y 4d": 0.42, "Co 3d": 0.84}}, "structure": {"cell": {"a": 5.148, "c": 23.709}, "sites": [["La", "3a", 0, 0, 0], ["Y", "6c", 0, 0, 0.1424], ["Co", "3b", 0, 0, 0.5], ["Co", "6c", 0, 0, 0.3267], ["Co", "18h", 0.1712, 0.8288, 0.2511]], "relaxed_in": "r²SCAN", "starting_structure": "a calculated one from the Alexandria database"}, "ground_state": {"method": "r²SCAN", "program": "our DFT code", "energy_above_hull_meV_per_atom": 72, "magnetic_order": "ferromagnetic"}, "notes_on_the_results": {"notes": ["Within 1.5 eV of the Fermi level the density of states, per eV and atom and averaged over about 0.1 eV, is highest (1.72) at −1.35 eV. Within 1.5 eV of the Fermi level it is lowest (0.68) at −0.45 eV."]}, "run_times": {"this_property": ["Our DFT code, r²SCAN single point with density of states (12 atoms, 8×8×8 k-mesh, 15×15×15 k-mesh for the density of states, spin-polarised): 2.5 min on 16 vCPUs (Intel Xeon)."]}}